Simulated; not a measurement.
{"formula": "Ti7Rh", "space_group": "Immm", "property": "phonon-limited electrical resistivity", "method": {"name": "An attempt at harmonic phonons and their coupling to each spin's electrons by linear response in PBEsol, without spin–orbit coupling", "program": "dft", "known_error": "It leaves out magnons and disorder of the spins, and in our tests it gave 0.24 to 0.79 times the measured resistivities of seven magnets that are ordered at 300 K, and Fe's current a polarisation of 21%, against 77% measured in a film (arXiv:2412.20531)."}, "notes": ["It's in PBEsol since we don't run r²SCAN's linear response on magnets."], "caution": "The crystal's structure or ground state is in some doubt; see the notes after the results.", "structure": {"cell": {"a": 3.091, "b": 4.525, "c": 18.902}, "sites": [["Ti", "2a", 0, 0, 0], ["Ti", "4i", 0, 0, 0.2644], ["Ti", "4j", 0.5, 0, 0.1312], ["Ti", "4j", 0.5, 0, 0.3894], ["Rh", "2c", 0.5, 0.5, 0]], "relaxed_in": "r²SCAN", "starting_structure": "a calculated one from the Alexandria database"}, "values": {"resistivity_300K_microohm_cm": null}, "ground_state": {"method": "r²SCAN", "program": "dft", "energy_above_hull_meV_per_atom": 48, "magnetic_order": "antiferromagnetic"}, "notes_on_the_results": {"notes": ["No value is given. PBEsol loses its moments, so the response would be of another state than the ground state's. Either state may be the real one.", "The remaining notes are on the crystal's structure and ground state.", "Only some starts reach its moments, and DFT often gives such a metal moments that the real one lacks, so this one's may not be real."]}, "run_times": {"this_property": ["PBEsol single point (16 atoms, 40 k-points, spin-polarised): 23 s on 4 vCPUs (Intel Xeon 6975P-C).", "PBEsol single point, 2 runs (16 atoms, 360 k-points): 22 s and 44 s (spin-polarised) on 16 vCPUs (Intel Xeon).", "PBEsol relaxation (16 atoms, 162 k-points, 7 steps): 24 s on 16 vCPUs (Intel Xeon).", "Together these used 26 vCPU-minutes."]}}